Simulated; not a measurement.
{"formula": "Cu(IO3)2", "space_group": "P2_1/m", "property": "refractive index and optical absorption", "method": {"name": "r²SCAN+rVV10 by independent particles, moved to HSE06's gap, without excitons, local fields, phonons or spin–orbit coupling", "program": "dft", "known_error": "We have no test on magnets, and in our tests on 54 other crystals with direct gaps over 1.2 eV, it missed the refractive index measured below the gap by 3% on average."}, "notes": ["The onsets share the error of HSE06's gap. In our tests on nine magnetic oxides of copper, HSE06's gap was always wider than the measured one, by 1.4 eV on average.", "Coordinates of k are in the reciprocal axes of the conventional cell.", "The remaining notes are on the crystal's structure and ground state.", "Without a U, the gap in r²SCAN+rVV10 of a compound with moments on an open d shell can be several times too narrow.", "r²SCAN+rVV10 can choose the wrong magnetic order, or give one to a crystal that really has none."], "caution": "Some of these results are doubtful; see the notes after them.", "values": {"refractive_index_at_long_wavelengths": 2.03, "electronic_permittivity": 4.13, "refractive_index_at_589_nm": 2.08, "refractive_index_at_589_nm_by_polarisation": {"at 28° from c": 1.99, "at 26° from a": 2.06, "along b": 2.18}, "birefringence_at_long_wavelengths": 0.174, "birefringence_at_589_nm": 0.188, "abbe_number": 29, "onset_of_direct_absorption_at_1_per_μm_eV": 3.73, "onset_above_band_gap_eV": 0.28, "onset_of_direct_absorption_at_10_per_μm_eV": 4.94, "direct_absorption_at_589_nm_per_μm": 0, "efficiency_of_an_ideal_solar_cell_0.5_μm_thick_by_direct_absorption_percent": 0.4}, "measured": ["Measured on Cu(IO3)2 (α, P21): refractive index 2 (single crystal, at 589 nm, greatest principal value).", "Measured on Cu(IO3)2 (α, P21): refractive index 1.94 (single crystal, at 589 nm, middle principal value).", "Measured on Cu(IO3)2 (α, P21): refractive index 1.88 (single crystal, at 589 nm, least principal value)."], "structure": {"cell": {"a": 4.943, "b": 6.276, "c": 8.157, "beta": 91.91}, "sites": [["Cu", "2a", 0, 0, 0], ["I", "2e", 0.0271, 0.25, 0.6563], ["I", "2e", 0.4645, 0.25, 0.2639], ["O", "2e", 0.1378, 0.25, 0.8804], ["O", "2e", 0.6995, 0.25, 0.1023], ["O", "4f", 0.2393, 0.0309, 0.1913], ["O", "4f", 0.2478, 0.0349, 0.5956]], "relaxed_in": "r²SCAN+rVV10", "starting_structure": "a calculated one from the Materials Project"}, "ground_state": {"method": "r²SCAN+rVV10", "program": "dft", "energy_above_hull_meV_per_atom": 0, "magnetic_order": "ferromagnetic", "kind_of_order_is_decided_in_this_method": false}, "notes_on_the_results": {"notes": ["Every transition is moved up by 2.52 eV, which makes the least direct gap 3.73 eV, as in HSE06. The band gap in HSE06 is 3.45 eV, and without a phonon or the flip of a spin nothing is absorbed between the two.", "The transition across r²SCAN+rVV10's least direct gap, at a point near k = (0.32, 0.03, −0.1), is weak: its Kane energy 2|p|²/m is 0.07 eV, as a mean over polarisations. No transition at that point up to 3.0 eV higher has a mean Kane energy of 1 eV.", "Some polarisation reaches 1 per μm at 3.73 eV, and at 3.85 eV all of them do, a spread of 0.12 eV. The first polarisation lies along a and the last nearly perpendicular to the ab plane, 88° apart.", "Up to 11 eV, the mean ε₂, smoothed, has peaks of 0.73 at 3.9 eV, 1.5 at 5.2 eV and 6.4 at 7.8 eV.", "The shift exceeds the gap that it corrects, so the strength of the absorption near the edge is uncertain. Where that absorption is strong, the index is uncertain too, even at long wavelengths. In a magnet one shift for all transitions is crude, and those within an ion's own shell, which colour many such crystals, are missing. Local fields would lower the index and the absorption most for light polarised perpendicular to its layers. In our tests on four layered semiconductors, that index less the one within the layers was 0.2 to 0.6 too high, so a large birefringence may be half the real one, and a small one many times too small or of the wrong sign. If p, d or f levels of I form a band edge, spin–orbit coupling mixes them, which can brighten a weak or forbidden transition, though not one that parity forbids, and can shrink the spread between polarisations.", "The remaining notes are on the crystal's structure and ground state.", "The magnetic order is undecided, since the lowest states are too close to rank with confidence.", "The gap depends on the order: in r²SCAN+rVV10 and on the same k-points, another state, with opposed spins and no net moment, has a gap that is 0.11 eV wider."]}, "run_times": {"this_property": ["HSE06 single point with band energies (18 atoms, 36 k-points, bands at 8 k-points, spin-polarised): 93 s on 16 vCPUs (AMD EPYC).", "r²SCAN+rVV10 single point with independent-particle optics, 2 runs (18 atoms, 160 k-points, spin-polarised): 52 s (1 k-point for the optics, 24 empty bands) and 9.1 min (55 empty bands) on 16 vCPUs (AMD EPYC).", "Together these used 3.1 vCPU-hours."]}}